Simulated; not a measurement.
{"formula": "Y4O", "space_group": "Pm-3m", "property": "plasma frequency and Fermi velocity", "method": {"name": "r²SCAN", "program": "The DFT code and BoltzTraP2 26.3.1", "known_error": "In our tests on 28 metals, its plasma frequencies missed the measured ones by 13% in the median and were mostly too high, most of all in the magnets Fe and FeSn, at 1.7 and 2.6 times the measured."}, "notes": ["BoltzTraP2 interpolated the bands from 90 irreducible k-points. The sums over the Fermi surface are at 300 K, without spin–orbit coupling, averaged over magnetic domains. The plasma frequency is Drude's, unscreened. All electrons are taken to have one mean free path λ, which isn't calculated. Correlations that make electrons heavier are left out.", "These are the figures of the magnetic order that is given, and can change much with that order.", "The remaining notes are on the crystal's structure and ground state.", "r²SCAN can give a metal moments that are too large, or that the real one lacks, and can choose the wrong order."], "caution": "The crystal's structure or ground state is in some doubt; see the notes after the results.", "structure": {"cell": {"a": 5.001}, "sites": [["Y", "1a", 0, 0, 0], ["Y", "3c", 0, 0.5, 0.5], ["O", "1b", 0.5, 0.5, 0.5]], "relaxed_in": "r²SCAN", "starting_structure": "a calculated one from the Alexandria database"}, "values": {"plasma_frequency_eV": 2.25, "rms_fermi_velocity_1e5_m_per_s": 2.49, "resistivity_times_mean_free_path_1e-16_ohm_m2": 26.0}, "ground_state": {"method": "r²SCAN", "program": "dft", "energy_above_hull_meV_per_atom": 146, "magnetic_order": "antiferromagnetic"}, "notes_on_the_results": {"notes": ["On their own k-mesh, these sums have 0.78 states per eV and atom at the Fermi level.", "The remaining notes are on the crystal's structure and ground state.", "In its magnetic order, a distortion strains the crystal by up to 2.6%, which is averaged out in the structure that is given."]}, "run_times": {"this_property": ["r²SCAN single point with band energies, 3 runs (10 atoms, 384 k-points, spin-polarised): from 26 s (bands at 40 k-points) to 36 s (bands at 320 k-points) on 16 vCPUs (AMD EPYC), summing to 88 s.", "BoltzTraP2, band interpolation and Boltzmann transport, 2 runs (10 atoms, 14 bands): 3 s (90 irreducible k-points) and 4 s (40 irreducible k-points) on 4 vCPUs (AMD EPYC).", "Together these used 24 vCPU-minutes."]}}